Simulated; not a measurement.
{"formula": "Mg2VPd9", "space_group": "P4/mmm", "property": "Bader charges", "method": {"name": "r²SCAN, with Bader's analysis of the density", "program": "our DFT code", "known_error": "In our tests on over 100 crystals, our DFT code's and VASP's mean charges of an element differed by 0.01 e in the median, and by about 0.3 e at most, in perchlorates, where our DFT code's match a calculation with all the electrons."}, "notes": ["Sites are numbered by element in the order of the structure's list, and are given only where an element's atoms differ by 0.05 e or more.", "A Bader charge is not an oxidation state: in a salt it's usually smaller, and in an alloy it also counts how the atoms share the space.", "Our own script averages the atoms' charges, and gives any maximum of the density on a bond between two like atoms of a non-metal or metalloid to those atoms.", "Electrons between the atoms, as in an electride, count as an atom's unless the density has a maximum there.", "The remaining notes are on the crystal's structure and ground state.", "r²SCAN can give a metal moments that are too large, or that the real one lacks, and can choose the wrong order."], "structure": {"cell": {"a": 3.896, "c": 11.814}, "sites": [["Mg", "2g", 0, 0, 0.3334], ["V", "1a", 0, 0, 0], ["Pd", "1c", 0.5, 0.5, 0], ["Pd", "2e", 0, 0.5, 0.5], ["Pd", "2h", 0.5, 0.5, 0.3292], ["Pd", "4i", 0, 0.5, 0.1595]], "relaxed_in": "r²SCAN", "starting_structure": "a calculated one from the Alexandria database"}, "values": {"mean_charges_e": {"Mg": 1.61, "V": 1.31, "Pd": -0.5}, "charges_of_unlike_sites_e": {"Pd1": -0.37, "Pd2": -0.54, "Pd3": -0.59, "Pd4": -0.47}, "mean_basin_volumes_Å3": {"Mg": 5.4, "V": 9.9, "Pd": 17.6}}, "ground_state": {"method": "r²SCAN", "program": "our DFT code", "energy_above_hull_meV_per_atom": 8, "magnetic_order": "antiferromagnetic"}, "run_times": {"this_property": ["Our DFT code, r²SCAN single point with Bader charges (24 atoms, 243 k-points, spin-polarised): 50 s on 16 vCPUs (AMD EPYC)."]}}